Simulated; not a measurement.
{"formula": "SrCaRh", "space_group": "Cmce", "property": "electric field gradients and quadrupole couplings", "method": {"name": "r²SCAN", "program": "dft", "known_error": "In our tests on 74 crystals, none a known magnet or with a U, 83 quadrupole couplings lay typically 10% from the measured ones, but small ones can be far off, and in four salts with nearly degenerate d orbitals Fe's Mössbauer splittings were mostly 1.6 to 3 times too large."}, "notes": ["The gradients are for atoms at rest. Vzz is the tensor's principal value of largest size. A coupling is the size of eQVzz/h, for the isotope's tabulated quadrupole moment Q (Stone, IAEA, INDC(NDS)-0833, 2021).", "The gradients are those of the magnetic state, whose order, uneven filling of the orbitals or slight distortion can give a site a gradient or an asymmetry that the structure's symmetry forbids. Where it makes a site's atoms differ, the largest is given. An NQR line leaves out the hyperfine field of that order, which would split it."], "caution": "Some of these results are doubtful; see the notes after them.", "values": {"sites": {"Sr": {"Vzz_1e21_V_per_m2": -3.41, "asymmetry": 0.86, "isotope": "87Sr", "quadrupole_coupling_size_MHz": 25.1, "highest_NQR_line_MHz": 3.93}, "Ca": {"Vzz_1e21_V_per_m2": -4.54, "asymmetry": 0.36, "Vzz_axis": "at 17° to its shortest bond (to Rh)", "isotope": "43Ca", "quadrupole_coupling_size_MHz": 4.47, "highest_NQR_line_MHz": 0.946}, "Rh": {"Vzz_1e21_V_per_m2": 2.05, "asymmetry": 0.48}}}, "structure": {"cell": {"a": 7.011, "b": 13.687, "c": 7.632}, "sites": [["Sr", "8f", 0, 0.2012, 0.1155], ["Ca", "8e", 0.25, 0.468, 0.25], ["Rh", "8f", 0, 0.0947, 0.4685]], "relaxed_in": "r²SCAN", "starting_structure": "a calculated one from the Alexandria database"}, "ground_state": {"method": "r²SCAN", "program": "dft", "energy_above_hull_meV_per_atom": 53, "magnetic_order": "ferromagnetic"}, "notes_on_the_results": {"notes": ["At Sr and Rh, a coarser mesh of k-points may change the gradient by up to a quarter, or by 0.04 × 10²¹ V/m² where it is small.", "Where the asymmetry is near 1, Vzz's sign and axis say little.", "The remaining notes are on the crystal's structure and ground state.", "DFT often gives a metal weak moments that the real one lacks, so this one's may not be real."]}, "run_times": {"this_property": ["r²SCAN single point with electric field gradients, 2 runs (12 atoms, spin-polarised): 1.8 min (300 k-points) and 1.8 min (560 k-points) on 16 vCPUs (Intel Xeon)."]}}